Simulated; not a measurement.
{"formula": "BaCaAu2Ga2", "space_group": "P-3m1", "property": "optical response and colour of a metal", "method": {"name": "r²SCAN", "program": "dft", "known_error": "In our tests on 21 metals, its reflectance near 633 nm missed the measured one by 4 percentage points in the median, but by 19 to 28 in copper, TiN and AuAl₂, and in an earlier test by 38 in VN."}, "notes": ["The spectrum is that of independent particles, without local fields or spin–orbit coupling. The free electrons' damping isn't calculated, but taken as 0.1 eV. The transitions between bands are smeared by 0.1 eV, and their lifetimes, which would smooth peaks and dips, are left out.", "A reflectance is a flat surface's at normal incidence, and the colour is that of its mirror reflection in daylight. They and ε are means over polarisations. The film is free-standing and has that mean ε, and the sunlight is AM1.5G. The sphere is far smaller than the wavelength, and a value for a range is a mean over photon energy. The dip is the lowest clear local minimum from 390 to 750 nm, and its place is only rough.", "r²SCAN puts the filled d bands of Au too high, so any transitions from them begin too low, in a true metal by some tenths of an eV.", "The lowest plasmon is taken as the first energy at which ε₁ rises through zero with an ε₂ under 2, or under 5 if that zero is sharp. The strongest peak of energy loss can lie far higher."], "structure": {"cell": {"a": 4.6, "c": 8.102}, "sites": [["Ba", "1a", 0, 0, 0], ["Ca", "1b", 0, 0, 0.5], ["Au", "2d", "1/3", "2/3", 0.3006], ["Ga", "2d", "1/3", "2/3", 0.6996]], "relaxed_in": "r²SCAN", "starting_structure": "a calculated one from the Alexandria database"}, "values": {"unscreened_plasma_energy_of_free_electrons_eV": 4.41, "least_unscreened_plasma_energy_over_polarisations_eV": 1.52, "polarisation_of_plasmon_and_onset": "across c", "lowest_plasmon_eV": 3.28, "interband_onset_eV": null, "width_of_clear_window_above_plasmon_eV": 0.0, "reflectance_percent": {"450 nm": 62, "550 nm": 67, "633 nm": 57, "650 nm": 57}, "permittivity_at_633_nm": {"ε1": -4.0, "ε2": 18}, "dip_in_reflectance": {"wavelength_nm": 630, "reflectance_percent": 57}, "interband_ε2": {"0.5 eV": 23, "0.75 eV": 16, "1 eV": 15, "1.25 eV": 18, "1.5 eV": 26, "2 eV": 18, "3 eV": 4.0, "5 eV": 6.0}, "plasmonic_quality_−ε1/ε2_at_633_nm": 0.22, "colour_CIELAB": {"L*": 84, "a*": -7, "b*": 2, "C*": 7}, "sunlight_absorbed_by_an_opaque_piece_percent": 40, "daylight_through_a_10_nm_film_percent": 27, "width_of_hyperbolic_range_eV": 0.01, "absorption_of_a_small_sphere_in_water_um2_per_um3": {"400 to 700 nm": 34, "700 to 1350 nm": 5.4}, "mean_interband_ε2_from_800_to_2500_nm": 18}, "ground_state": {"method": "r²SCAN", "program": "dft", "energy_above_hull_meV_per_atom": 42, "magnetic_order": "none"}, "notes_on_the_results": {"notes": ["The free electrons' plasma energy is 4.41 eV (5.3 across c and 1.5 along c). The plasmon is given for light polarised across c, where the crystal conducts best. That polarisation's ε₁ first rises through zero at 1.33 eV, but with an ε₂ of 21 that is too damped to count as a plasmon. The lowest zero that is sharp, or has little loss, is the plasmon at 3.28 eV. By axis, the lowest plasmons are: 3.28 eV (a zero at 1.33 eV is too damped) across c and 6.63 eV (a zero at 0.25 eV is too damped) along c.", "Up to 8 eV, the mean ε₂ of the transitions between bands has local peaks of 28 at 1.6 eV and 7.9 at 4.1 eV. For light polarised across c, the ε₂ of the transitions between bands is already over 1 at 0.3 eV, the lowest energy that is looked at, so no onset is given. It is over 1 at the plasmon, so no clear window, in which it would stay under 1, opens there.", "At 633 nm, by axis, ε is −7.2 + 19i across c and 2.5 + 16i along c. Depending on the polarisation, it reflects 61% across c and 47% along c, a contrast of 14 points.", "Between 0.5 and 5 eV, a small sphere of it in water absorbs with its most prominent peak at 3.03 eV, where its cross-section for each volume is 112 μm² per μm³ and ε is −3.2 + 2.1i for the polarisation that absorbs most. The sphere's plasmon needs ε₁ near −3.5 and a small ε₂.", "From 0.3 eV, the lowest energy that is looked at, to 1.32 eV, ε₁ is negative for one polarisation and positive for another, and that is the widest of several such stretches. But to count as hyperbolic it has to be larger in size than ε₂ in both, and no such range is 0.05 eV wide. Within that stretch it comes nearest at 0.87 eV, where ε is −22 + 21i across c and 14 + 14i along c."]}, "run_times": {"this_property": ["r²SCAN single point with independent-particle optics (6 atoms, 450 k-points, 95 bands, k·p interpolation between the k-points): 58 s on 4 vCPUs (AMD EPYC)."]}}